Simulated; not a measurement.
{"formula": "WO3", "space_group": "P2_1/c", "property": "point defect", "of": {"defect": "interstitial Na"}, "method": {"name": "r²SCAN supercell at one k-point, searched from several starting structures in PBEsol, corrected for its size, and set against HSE06's band edges, with the energies of the states that are stable or nearly so from a larger supercell of 160 atoms", "program": "VASP 6.6.1, with our DFT code for the band edges and the permittivity, and pydefect 0.10.1 for the correction", "known_error": "This sort of defect wasn't checked systematically, but donors' levels deeper than 0.1 eV were 0.4 eV from measured ones on average, and anion vacancies' 0.6 eV; formation energies were 0.5 eV off for Schottky and Frenkel pairs, nearly all in halides, and a like calculation of neutral oxygen vacancies was 0.8 eV off; those tests had no larger supercell."}, "notes": ["Charges from +1 to −1 were calculated, in a supercell of 64 atoms whose images lie 10.4 Å apart. There, at one mean-value k-point, away from Γ, VASP relaxed 14 defect structures with PBEsol, and then, with r²SCAN, the best at each charge that the defect held. A relaxation stops, often at its first step in the second functional, once it is predicted to gain under 4 meV more in the first or 8 meV in the second, and that gain is counted. One that runs out of steps may have up to 50 meV left. The size correction (after Kumagai and Oba) uses a static permittivity of 10 to 60 by axis.", "Only its likeliest places were calculated, so a lower one may have been missed. Only the nearest neighbours are listed, so longer bonds may be left out. In such a compound of W, HSE06's gap may be too wide as well as too narrow, and the levels' depths err with it. The edges' error also passes into the formation energies of charged states, and of those with a shallow or localised carrier.", "The remaining notes are on the crystal's structure and ground state.", "The gap in r²SCAN is typically 20 to 30% too narrow, by our tests."], "values": {"host_band_gap_eV": 3.09, "stable_charges": [1, 0], "transition_levels": [{"charges": "+1/0", "above_valence_band_eV": 3.07, "below_conduction_band_eV": 0.02, "kind": "shallow donor"}], "formation_energy_with_fermi_level_at_valence_band_top_eV": {"+1": -2.72, "0": 0.35}, "formation_energy_with_fermi_level_in_mid_gap_eV": -1.18, "growth_for_these_energies": {"favours_the_defect": "most", "chemical_potentials_from_elements_at_0_K_eV": {"Na": -2.68}, "in_equilibrium_with": ["solid NaW₈O₂₄ from the Materials Project"]}}, "structure": {"cell": {"a": 5.285, "b": 5.193, "c": 7.742, "beta": 91.37}, "sites": [["W", "4e", 0.2458, 0.2351, 0.2139], ["O", "4e", 0.0395, 0.5372, 0.2827], ["O", "4e", 0.2482, 0.1849, 0.4941], ["O", "4e", 0.4687, 0.5315, 0.7173]], "relaxed_in": "r²SCAN", "starting_structure": "a calculated one from the Materials Project"}, "ground_state": {"method": "r²SCAN", "program": "our DFT code", "energy_above_hull_meV_per_atom": 0, "magnetic_order": "none"}, "notes_on_the_results": {"notes": ["Aligned by the mean electrostatic potential, HSE06's valence-band top lies 0.68 eV below r²SCAN's, and its conduction-band bottom 0.28 eV above r²SCAN's, whose gap is 2.12 eV with the supercell's settings. These values leave out spin–orbit coupling, which narrows the ground state's gap by 0.02 eV. Unless it is said below, a deep level stays put while those edges move, so its depth changes by that edge's shift.", "With r²SCAN, VASP also relaxed the states that are stable or nearly so in a larger supercell, of 160 atoms whose images lie 13.9 Å apart, and corrected them likewise. That changed their energies by +0.09 eV at +1. The results include those changes, while the structures and any other state's energy are the first cell's. Counting from the valence-band top, the first cell alone gave (+1/0) shallow, about 0.016 eV from the conduction-band bottom by a hydrogen-like model.", "The level (+1/0) is shallow: no deeper state of its electron was found by a search that began in PBEsol, and a hydrogen-like model with a calculated band mass of 0.94 free-electron masses binds it by roughly 0.016 eV.", "At a charge of +1, it has 9 O at 2.30 to 2.80 Å.", "From its element at 0 K, whatever else that would form, it costs 2.68 eV less.", "O₂ is taken as no richer than at 1000 K and 1 bar, and all else is at 0 K. With the Fermi level less than 2.72 eV above the valence-band top its energy is below zero, so it would form until it had pushed the Fermi level back.", "The functionals r²SCAN, HSE06 and DD-RSH-CAM agree that this defect can turn positive (a donor level), and that it is stable at a charge of +1 and 0. A level counts here however deep it is, and needn't dope the crystal. No level has a value in two of them. These results aren't independent: each hybrid starts from r²SCAN's structures and spins and tries no other charge, and r²SCAN takes HSE06's band edges."]}, "run_times": {"this_property": ["Our DFT code, r²SCAN single point (16 atoms, 48 k-points): 5 s on 4 vCPUs (AMD EPYC).", "Our DFT code, HSE06 single point with band energies (16 atoms, 48 k-points, bands at 4 k-points): 72 s on 16 vCPUs (Intel Xeon).", "Our DFT code, r²SCAN single point with band energies (16 atoms, 96 k-points, bands at 4 k-points): 7 s on 4 vCPUs (AMD EPYC).", "Our DFT code, r²SCAN DFPT Γ-point phonons, permittivity and Born charges with their ground state (16 atoms, 72 k-points, further k-points of its own for the field's response): 84 s on 16 vCPUs (Intel Xeon).", "pydefect, finite-size charge corrections, 18 runs: 2 to 3 s each on 4 vCPUs (AMD EPYC), summing to 44 s.", "Its runs, timed or not, include those on the perfect crystal, and any on an element, but not those behind its hull of competing phases."]}}